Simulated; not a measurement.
{"formula": "PbHfO3", "space_group": "Pbam", "property": "the elastic constants, and the bulk, shear and Young's moduli", "method": {"name": "small strains, starting from the crystal as relaxed in PBEsol", "program": "our DFT code", "run_in": "PBEsol", "as_run": ["Our DFT code strained the relaxed crystal, in PBEsol."], "in_general": "The cell is strained slightly along each independent direction, its atoms are relaxed, and the elastic constants are read from the stresses, in the ground state's own method and magnetic order. The moduli are Hill's means for a dense polycrystal at 0 K. They say how a perfect crystal gives at first, and nothing of when it yields or breaks. Our DFT code, VASP or ABINIT gives the forces and stresses, and our own scripts fit the constants to them. Outside our DFT code they also relax the atoms, and they correct VASP's stress for its cutoff."}, "notes": ["Our DFT code strained the relaxed crystal, in PBEsol."], "values": {"bulk_modulus_in_GPa": 134, "shear_modulus_in_GPa": 75, "Young's_modulus_in_GPa": 190}, "structure": {"cell": {"a": 5.84, "b": 11.696, "c": 8.153}, "sites": [["Pb", "4g", 0.2111, 0.1288, 0], ["Pb", "4h", 0.204, 0.1239, 0.5], ["Hf", "8i", 0.2427, 0.3758, 0.2503], ["O", "4e", 0, 0, 0.2944], ["O", "4f", 0, 0.5, 0.2702], ["O", "4g", 0.2039, 0.9041, 0], ["O", "4h", 0.2278, 0.8444, 0.5], ["O", "8i", 0.0289, 0.2391, 0.2203]], "relaxed_in": "PBEsol", "starting_structure": "a measured one from the Crystallography Open Database"}, "notes_on_the_results": {"notes": ["Elastic constants in GPa (atoms relaxed under strains of about 1%, x along a and y in the plane of a and b): C₁₁ = 198, C₁₂ = 94.1, C₁₃ = 62.7, C₂₂ = 274, C₂₃ = 94.0, C₃₃ = 256, C₄₄ = 71.9, C₅₅ = 64.9, C₆₆ = 84.1.", "A polycrystal, by Hill's mean: bulk modulus 134 GPa, shear modulus 75.3 GPa, Young's modulus 190 GPa, Poisson's ratio 0.26."]}, "run_times": {"this_calculation": ["Our DFT code, PBEsol relaxation in a fixed cell for the elastic constants, 7 runs (40 atoms, 36 k-points): from 49 s (6 steps) to 3.0 min (7 steps) on 16 vCPUs, summing to 11 min."]}}